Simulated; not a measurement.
{"material": "amorphous SiO₂/largely crystalline HfO₂ with an oxide layer of 50% Al and 50% In", "family": "dipole layers between amorphous silica and largely crystalline hafnia", "design": {"dopant": "Al", "codopant": "In", "share": 50}, "added_cations_1e14_per_cm2": {"Al": 3.63, "In": 3.63}, "method": "Learned potentials made this structure. NEP89 quenched the two films, and PET-MAD relaxed them, and then, with every mass set to 25 u, melted the middle of the stack at 5000 K, held it at 3200 K for 4.5 ps, cooled it to 1400 K in 9 ps and then to 100 K, and relaxed it. r²SCAN at 500 eV (PAW, Γ point, dipole correction) then relaxed it for up to 12 steps, towards 0.12 eV/Å. Atoms tagged 0 stayed where the potentials put them, and those tagged 2 moved as one body. The undoped stacks' and crystalline oxides' values were calculated beforehand in the DFT code, with the same PAW files. A threshold shift is the vacuum step of a blank, which is the same stack with a layer of HfO₂, less this stack's.", "check_against_measurements": "This method missed its check: for six elements, differences between mean shifts were 0.32 V off, where 0.25 was allowed and predicting no change gives 0.44. That supports a large change's direction, and not its size. The other quantities are unchecked. Measured with Al alone, in other stacks: +40 mV for each 10¹⁴/cm² (Suarez-Segovia et al., IEEE Electron Device Letters), and +0.12 V for 0.56 nm of its oxide (Zheng et al., IEEE Transactions on Electron Devices, 2022). No measured shift was compared for In.", "limits": "There is no silicon channel, gate metal or fixed charge, and the layer was put at the interface by hand. The potentials have no explicit long-range electrostatics. PET-MAD's energies favour large dipoles more than r²SCAN's do, so it probably exaggerates differences between layers. The slab's free faces can set its gap. The melt's height is fixed by an assumed volume for each oxide, which the added thickness mostly repeats.", "note": "This is one small glass. Its step scatters from glass to glass by 0.6 to 1.2 V, depending on the layer, so only the mean of many is a prediction. A state's shares are as the DFT code divides it among the atoms, and another division would give other shares.", "zero_of_the_shifts": "The blank only adds HfO₂ to HfO₂, which should shift nothing, yet its vacuum step lies 0.26 ± 0.05 V from that of the stack with no layer, for an unknown cause. So the zero of these shifts is unsure by about that much, and those from the blank were mostly more negative than the measured ones.", "threshold_shift_of_all_cells_V": {"mean": 0.037, "standard_error": 0.075, "cells": 128, "mean_from_the_stack_with_no_layer": 0.302}, "r2SCAN": {"vacuum_step_hafnia_less_silica_eV": -1.171, "slab_gap_eV": 3.095, "highest_filled_state_shares": {"O": 0.96, "Si": 0.0, "Hf": 0.03, "In": 0.01, "Al": 0.0}, "lowest_empty_state_shares": {"O": 0.52, "Si": 0.01, "Hf": 0.11, "In": 0.33, "Al": 0.02}, "threshold_shift_V": -0.119, "largest_force_left_eV_per_angstrom": 0.103, "dopants": {"Al": {"effective_coordination_number": 4.12, "oxygen_bond_angstrom": 1.794, "share_of_its_oxygens_on_Si": 0.38, "share_of_its_oxygens_on_Hf": 0.62}, "In": {"effective_coordination_number": 4.56, "oxygen_bond_angstrom": 2.157, "share_of_its_oxygens_on_Si": 0.29, "share_of_its_oxygens_on_Hf": 0.71}}, "Si_O_Si_bridges": 43, "oxygens_on_one_Si": 10, "O_O_bonds": 0}, "structure_from_the_learned_potentials": {"cell_angstrom": [10.5, 10.5, 28.0], "elements": "O O O Si O Si Si Si Si O O O Si O O Si O O Si O Si O O Si O Si O Si O Si O O O O O Si O O Si O Si O O O O O O Si O O O O O O O Si O Si Si Si Si O Si O O O O O Si O O O O Hf O Hf Hf O O O O O O O O O Hf Hf O O O Hf O Hf O O O O Hf O Hf O O O Hf O Hf Hf O O O O Hf Hf Hf O Hf Hf O Hf O O O Hf Hf Hf O O O Hf O Hf O O O O O O O O Hf O O O In In O O O In O O Al In Al O O Al O Al O O O O", "tags": "10100111100101111100001100001000111111010101001000010001111010110101010022122122122221112121112222212211211121221221111211112212122111212111122211111111111111111111", "positions_angstrom": [[3.232, 5.052, 10.012], [8.64, 5.703, 7.458], [1.927, 9.738, 9.036], [5.654, 4.928, 6.648], [6.681, 10.021, 8.758], [6.036, 0.959, 9.015], [2.48, 6.144, 13.527], [4.046, 4.614, 11.375], [1.795, 4.883, 9.199], [6.353, 4.644, 8.095], [8.553, 8.902, 7.34], [3.679, 5.76, 12.491], [1.719, 0.686, 8.439], [9.672, 2.304, 10.061], [7.428, 6.242, 11.759], [0.745, 7.766, 11.538], [4.635, 0.861, 9.794], [0.814, 2.229, 12.173], [2.967, 1.622, 5.87], [2.766, 3.223, 5.559], [8.082, 9.222, 8.837], [2.188, 3.916, 7.928], [7.891, 7.98, 9.837], [0.651, 2.601, 10.578], [8.873, 7.211, 5.311], [7.969, 4.474, 8.305], [9.904, 9.843, 5.299], [2.728, 4.519, 6.513], [1.278, 7.112, 12.929], [0.227, 0.651, 5.84], [0.451, 7.987, 6.68], [4.494, 1.259, 5.377], [7.146, 1.696, 9.981], [9.063, 10.311, 9.563], [8.091, 4.502, 9.915], [2.704, 8.38, 9.326], [1.621, 1.674, 9.706], [8.219, 8.588, 12.546], [8.563, 2.838, 5.917], [3.565, 3.161, 11.989], [8.208, 5.837, 5.887], [8.755, 0.878, 11.987], [2.876, 1.287, 7.464], [2.571, 1.989, 14.111], [8.455, 3.114, 7.531], [5.592, 3.574, 5.783], [2.993, 7.172, 14.682], [9.53, 8.482, 6.126], [0.432, 0.506, 7.456], [6.58, 5.996, 5.84], [1.726, 0.815, 5.178], [1.837, 7.5, 10.383], [4.114, 5.325, 6.774], [0.811, 6.047, 8.467], [7.326, 1.817, 5.502], [8.31, 7.529, 11.356], [3.462, 0.474, 12.053], [3.767, 1.828, 12.946], [4.479, 10.228, 10.968], [1.43, 6.865, 7.215], [8.629, 1.143, 10.375], [1.761, 5.754, 6.064], [7.256, 4.7, 11.324], [0.883, 4.169, 10.328], [8.563, 4.352, 5.231], [5.642, 4.481, 11.126], [5.712, 1.647, 7.615], [3.998, 8.845, 10.2], [5.797, 2.002, 6.044], [9.864, 7.053, 11.177], [2.737, 7.598, 7.845], [9.898, 2.016, 5.536], [8.135, 2.978, 21.009], [9.609, 9.977, 22.393], [4.544, 6.862, 16.965], [9.611, 2.977, 22.393], [1.772, 8.227, 21.29], [4.157, 7.878, 19.145], [0.405, 4.725, 22.761], [2.885, 6.477, 21.006], [10.121, 2.64, 14.388], [5.606, 6.479, 20.812], [8.464, 1.228, 22.822], [3.213, 4.727, 22.82], [8.133, 6.48, 21.01], [9.369, 2.59, 17.447], [8.002, 4.169, 17.487], [2.864, 6.53, 18.274], [0.404, 8.228, 22.764], [5.198, 1.774, 13.707], [5.605, 9.977, 20.812], [4.362, 9.954, 18.958], [2.713, 10.023, 17.734], [7.673, 9.94, 18.533], [0.358, 2.976, 20.805], [5.653, 1.227, 22.769], [2.887, 2.977, 21.005], [8.464, 8.229, 22.822], [4.359, 2.976, 22.396], [9.317, 10.249, 14.348], [7.022, 1.228, 21.297], [3.212, 1.228, 22.819], [6.89, 8.18, 19.205], [9.24, 7.67, 15.202], [7.024, 4.728, 21.296], [7.973, 0.246, 16.743], [5.826, 6.503, 18.583], [0.818, 9.915, 18.62], [0.356, 9.976, 20.807], [9.51, 8.847, 18.569], [0.356, 6.478, 20.807], [8.465, 4.73, 22.821], [5.961, 0.942, 15.925], [7.02, 8.228, 21.299], [1.774, 4.725, 21.29], [7.117, 1.15, 19.279], [5.121, 3.0, 18.661], [2.638, 0.833, 16.081], [6.813, 4.618, 19.13], [4.356, 9.977, 22.397], [1.173, 1.307, 19.2], [7.656, 1.968, 14.804], [1.74, 4.852, 19.043], [0.175, 0.264, 13.01], [1.773, 1.228, 21.29], [9.609, 6.478, 22.393], [9.712, 4.876, 18.359], [5.653, 4.726, 22.766], [8.287, 4.712, 15.357], [4.356, 6.476, 22.396], [5.608, 2.976, 20.812], [9.488, 1.195, 15.93], [6.671, 9.952, 14.584], [4.223, 10.146, 15.412], [3.211, 8.227, 22.818], [1.573, 8.071, 19.23], [0.404, 1.228, 22.761], [5.773, 10.008, 17.566], [7.426, 6.212, 17.241], [0.332, 10.421, 16.745], [0.654, 3.17, 18.413], [2.884, 9.977, 21.006], [8.133, 9.978, 21.009], [5.652, 8.227, 22.771], [10.233, 6.831, 18.707], [4.834, 8.157, 15.307], [4.322, 4.924, 18.587], [4.255, 1.867, 16.682], [5.882, 9.971, 11.661], [0.852, 8.213, 15.325], [1.476, 2.463, 16.747], [1.452, 10.074, 14.476], [1.233, 3.148, 13.758], [6.884, 0.71, 12.943], [7.949, 6.463, 15.573], [6.504, 2.806, 17.183], [1.714, 4.78, 13.947], [8.026, 8.794, 14.286], [7.866, 3.773, 12.516], [8.416, 3.415, 14.131], [1.246, 6.994, 17.0], [0.555, 9.357, 11.775], [6.742, 7.435, 14.771], [4.165, 1.387, 19.289]]}, "structure_after_r2SCAN": {"cell_angstrom": [10.5, 10.5, 28.0], "elements": "O O O Si O Si Si Si Si O O O Si O O Si O O Si O Si O O Si O Si O Si O Si O O O O O Si O O Si O Si O O O O O O Si O O O O O O O Si O Si Si Si Si O Si O O O O O Si O O O O Hf O Hf Hf O O O O O O O O O Hf Hf O O O Hf O Hf O O O O Hf O Hf O O O Hf O Hf Hf O O O O Hf Hf Hf O Hf Hf O Hf O O O Hf Hf Hf O O O Hf O Hf O O O O O O O O Hf O O O In In O O O In O O Al In Al O O Al O Al O O O O", "tags": "10100111100101111100001100001000111111010101001000010001111010110101010022122122122221112121112222212211211121221221111211112212122111212111122211111111111111111111", "positions_angstrom": [[3.231, 5.029, 9.979], [8.64, 5.703, 7.458], [1.929, 9.741, 9.054], [5.654, 4.928, 6.648], [6.681, 10.021, 8.758], [6.022, 0.949, 9.006], [2.423, 6.04, 13.458], [4.021, 4.538, 11.327], [1.789, 4.879, 9.19], [6.353, 4.644, 8.095], [8.553, 8.902, 7.34], [3.637, 5.665, 12.449], [1.719, 0.686, 8.439], [9.672, 2.312, 9.993], [7.355, 6.2, 11.709], [0.676, 7.672, 11.463], [4.609, 0.839, 9.76], [0.78, 2.193, 12.129], [2.967, 1.622, 5.87], [2.766, 3.223, 5.559], [8.082, 9.222, 8.837], [2.188, 3.916, 7.928], [7.866, 7.94, 9.77], [0.638, 2.604, 10.554], [8.873, 7.211, 5.311], [7.969, 4.474, 8.305], [9.904, 9.843, 5.299], [2.728, 4.519, 6.513], [1.175, 6.974, 12.854], [0.227, 0.651, 5.84], [0.451, 7.987, 6.68], [4.494, 1.259, 5.377], [7.13, 1.709, 9.955], [9.064, 10.312, 9.54], [8.1, 4.492, 9.9], [2.693, 8.367, 9.318], [1.621, 1.686, 9.689], [8.184, 8.538, 12.428], [8.563, 2.838, 5.917], [3.546, 3.079, 11.918], [8.208, 5.837, 5.887], [8.748, 0.878, 11.917], [2.876, 1.287, 7.464], [2.505, 1.883, 14.024], [8.455, 3.114, 7.531], [5.592, 3.574, 5.783], [2.908, 7.132, 14.553], [9.53, 8.482, 6.126], [0.432, 0.506, 7.456], [6.58, 5.996, 5.84], [1.726, 0.815, 5.178], [1.834, 7.467, 10.364], [4.114, 5.325, 6.774], [0.811, 6.047, 8.467], [7.326, 1.817, 5.502], [8.269, 7.454, 11.272], [3.419, 0.394, 11.988], [3.706, 1.747, 12.879], [4.461, 10.188, 10.914], [1.43, 6.865, 7.215], [8.622, 1.162, 10.318], [1.761, 5.754, 6.064], [7.21, 4.659, 11.268], [0.88, 4.174, 10.327], [8.563, 4.352, 5.231], [5.61, 4.414, 11.06], [5.712, 1.647, 7.615], [4.01, 8.799, 10.158], [5.797, 2.002, 6.044], [9.812, 6.938, 11.075], [2.737, 7.598, 7.845], [9.898, 2.016, 5.536], [7.955, 2.751, 20.766], [9.429, 9.75, 22.15], [4.441, 6.654, 16.733], [9.431, 2.75, 22.15], [1.592, 8.0, 21.047], [3.991, 7.642, 18.909], [0.225, 4.498, 22.518], [2.705, 6.25, 20.762], [10.037, 2.529, 14.292], [5.426, 6.252, 20.569], [8.284, 1.002, 22.579], [3.033, 4.5, 22.577], [7.953, 6.254, 20.766], [9.191, 2.395, 17.328], [7.853, 3.991, 17.285], [2.724, 6.3, 18.021], [0.224, 8.001, 22.521], [5.131, 1.681, 13.649], [5.425, 9.751, 20.569], [4.228, 9.719, 18.743], [2.576, 9.782, 17.521], [7.512, 9.721, 18.302], [0.178, 2.75, 20.562], [5.473, 1.0, 22.526], [2.707, 2.751, 20.762], [8.284, 8.003, 22.579], [4.179, 2.749, 22.152], [9.236, 10.14, 14.204], [6.842, 1.002, 21.054], [3.032, 1.001, 22.576], [6.707, 7.979, 18.969], [9.152, 7.534, 15.03], [6.844, 4.501, 21.052], [7.845, 0.087, 16.558], [5.673, 6.286, 18.355], [0.679, 9.697, 18.398], [0.176, 9.749, 20.563], [9.359, 8.653, 18.303], [0.176, 6.251, 20.564], [8.285, 4.503, 22.578], [5.818, 0.828, 15.748], [6.84, 8.002, 21.056], [1.594, 4.499, 21.047], [6.917, 0.926, 19.03], [4.941, 2.761, 18.409], [2.478, 0.644, 15.932], [6.649, 4.404, 18.897], [4.176, 9.75, 22.153], [1.04, 1.09, 18.958], [7.584, 1.848, 14.634], [1.572, 4.646, 18.814], [0.122, 0.186, 12.908], [1.593, 1.001, 21.046], [9.429, 6.251, 22.15], [9.572, 4.687, 18.131], [5.473, 4.5, 22.523], [8.206, 4.582, 15.206], [4.176, 6.249, 22.153], [5.428, 2.75, 20.568], [9.357, 1.056, 15.789], [6.568, 9.828, 14.446], [4.083, 10.059, 15.205], [3.031, 8.0, 22.575], [1.414, 7.839, 18.985], [0.224, 1.001, 22.518], [5.614, 9.769, 17.311], [7.324, 6.055, 17.066], [0.229, 10.292, 16.555], [0.488, 2.974, 18.214], [2.704, 9.751, 20.763], [7.953, 9.752, 20.766], [5.472, 8.0, 22.528], [10.104, 6.63, 18.446], [4.773, 8.083, 15.185], [4.163, 4.701, 18.336], [4.088, 1.722, 16.57], [5.879, 9.951, 11.576], [0.766, 8.029, 15.102], [1.289, 2.317, 16.512], [1.372, 9.93, 14.323], [1.169, 3.054, 13.76], [6.876, 0.651, 12.862], [7.863, 6.33, 15.41], [6.364, 2.617, 16.939], [1.673, 4.683, 13.918], [7.938, 8.682, 14.162], [7.813, 3.698, 12.418], [8.371, 3.292, 14.001], [1.112, 6.766, 16.746], [0.457, 9.252, 11.699], [6.664, 7.326, 14.633], [4.011, 1.14, 19.084]]}, "run_times": ["melt and quench of 2 cells with the learned potential PET-MAD, 64 runs (164 atoms): 1,983 to 5,738 s each on 4 vCPUs (AMD EPYC, Intel Xeon).", "r²SCAN relaxation, 128 runs (164 atoms): 97 to 1,461 s each on 16 vCPUs (AMD EPYC, Intel Xeon).", "HSE06 single point, 4 runs (164 atoms): 412 to 609 s each on 16 vCPUs (AMD EPYC)."]}